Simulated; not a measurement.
{"formula": "CuIn2S3Cl", "space_group": "R-3m", "property": "spin–orbit splittings at the band edges", "method": {"name": "r²SCAN with spin–orbit coupling", "program": "dft", "known_error": "In our tests on 11 semiconductors with no atom heavier than tellurium, r²SCAN's split-off energies were typically 5% under the measured ones (in Carrier and Wei, arXiv:cond-mat/0403409), while its gaps are usually too narrow, and its spin splittings have had only one test against measurement (Sakano et al., arXiv:1205.3005)."}, "notes": ["The bands, and so the gap, were made self-consistent with spin–orbit coupling, with no atom moved.", "The crystal has an inversion, which with time reversal keeps every level twofold, so no band's spins are split.", "Coordinates of k are in the reciprocal axes of the conventional cell.", "The remaining notes are on the crystal's structure and ground state.", "r²SCAN puts Cu's and Ag's filled d levels too high, so such a compound's gap is typically 0.6 to 1.1 eV too narrow, and can close."], "values": {"r²SCAN_gap_without_the_coupling_eV": 0.65, "r²SCAN_gap_with_the_coupling_eV": 0.65, "valence_top_at": "zone-boundary point k = (0.5, 0, 0.5)", "conduction_bottom_at": "Γ", "valence_spin_splitting_meV": 0, "valence_spin_splitting_coefficient_α_eV_Å": 0, "conduction_spin_splitting_meV": 0, "conduction_spin_splitting_coefficient_α_eV_Å": 0}, "structure": {"cell": {"a": 7.5, "c": 18.723}, "sites": [["Cu", "6c", 0, 0, 0.418], ["In", "3a", 0, 0, 0], ["In", "9d", 0.5, 0, 0.5], ["S", "18h", 0.1595, 0.8405, 0.0887], ["Cl", "6c", 0, 0, 0.2549]], "relaxed_in": "r²SCAN", "starting_structure": "a calculated one, made by putting other elements into a structure from the Materials Project or the Crystallography Open Database and relaxing it with the learned potential PET-OMat"}, "ground_state": {"method": "r²SCAN", "program": "dft", "energy_above_hull_meV_per_atom": 16, "magnetic_order": "none"}, "notes_on_the_results": {"notes": ["Without the coupling, neither edge is a threefold level that lies clear of the other bands, so no split-off energy is given."]}, "run_times": {"this_property": ["r²SCAN+SOC single point with band energies (14 atoms, 4×4×4 k-mesh, with a search for the band edges over many further k-points): 14 s on 16 vCPUs (Intel Xeon)."]}}